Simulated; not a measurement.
{"formula": "KGa", "space_group": "Pnma", "property": "optical response and colour of a metal", "method": {"name": "r²SCAN", "program": "dft", "known_error": "In our tests on 21 metals, its reflectance near 633 nm missed the measured one by 4 percentage points in the median, but by 19 to 28 in copper, TiN and AuAl₂, and in an earlier test by 38 in VN."}, "notes": ["The spectrum is that of independent particles, without local fields or spin–orbit coupling. The free electrons' damping isn't calculated, but taken as 0.1 eV. The transitions between bands are smeared by 0.1 eV, and their lifetimes, which would smooth peaks and dips, are left out.", "A reflectance is a flat surface's at normal incidence, and the colour is that of its mirror reflection in daylight. They and ε are means over polarisations. The film is free-standing and has that mean ε, and the sunlight is AM1.5G. The sphere is far smaller than the wavelength, and a value for a range is a mean over photon energy.", "The lowest plasmon is taken as the first energy at which ε₁ rises through zero with an ε₂ under 2, or under 5 if that zero is sharp. The strongest peak of energy loss can lie far higher."], "caution": "Some of these results are doubtful; see the notes after them.", "structure": {"cell": {"a": 10.044, "b": 4.47, "c": 6.397}, "sites": [["K", "4c", 0.1744, 0.25, 0.0655], ["Ga", "4c", 0.0184, 0.25, 0.5624]], "relaxed_in": "r²SCAN", "starting_structure": "a calculated one from the Materials Project"}, "values": {"unscreened_plasma_energy_of_free_electrons_eV": 2.33, "least_unscreened_plasma_energy_over_polarisations_eV": 0.7, "polarisation_of_plasmon_and_onset": "along b", "lowest_plasmon_eV": 1.52, "interband_onset_eV": null, "width_of_clear_window_above_plasmon_eV": 0.0, "reflectance_percent": {"450 nm": 42, "550 nm": 42, "633 nm": 34, "650 nm": 32}, "permittivity_at_633_nm": {"ε1": 7.3, "ε2": 9.5}, "interband_ε2": {"0.5 eV": 15, "0.75 eV": 4.8, "1 eV": 2.3, "1.25 eV": 2.4, "1.5 eV": 3.1, "2 eV": 10, "3 eV": 6.7, "5 eV": 2.4}, "colour_CIELAB": {"L*": 69, "a*": -5, "b*": -3, "C*": 6}, "sunlight_absorbed_by_an_opaque_piece_percent": 61, "daylight_through_a_10_nm_film_percent": 37, "width_of_hyperbolic_range_eV": 0.82, "absorption_of_a_small_sphere_in_water_um2_per_um3": {"400 to 700 nm": 17, "700 to 1350 nm": 7.6}, "mean_interband_ε2_from_800_to_2500_nm": 4.2}, "ground_state": {"method": "r²SCAN", "program": "dft", "energy_above_hull_meV_per_atom": 74, "magnetic_order": "none"}, "notes_on_the_results": {"notes": ["The free electrons' plasma energy is 2.33 eV (0.7 along a, 3.9 along b and 0.7 along c). The plasmon is given for light polarised along b, where the crystal conducts best. With the transitions between bands, the lowest plasmon lies at 1.52 eV, where that polarisation's ε₁ rises through zero and ε₂, with the free electrons' part, is 3.0. With such a loss a zero counts only if its width is under a fifth of its energy, and this one's width is 0.17 eV, which depends on the assumed damping. By axis, the lowest plasmons are: none under 8 eV along a, 1.52 eV along b and none under 8 eV (a zero at 3.85 eV is too damped) along c.", "Up to 8 eV, the mean ε₂ of the transitions between bands has local peaks of 12 at 2.2 eV and 3.2 at 5.6 eV. For light polarised along b, the ε₂ of the transitions between bands is already over 1 at 0.3 eV, the lowest energy that is looked at, so no onset is given. But it falls under 1 higher up. Counting only energies below 5 eV, it stays there longest from 4.77 eV, and that stretch lasts up to 18 eV, as far as is looked. It is over 1 at the plasmon, so no clear window, in which it would stay under 1, opens there.", "At 633 nm, by axis, ε is 6.4 + 3.7i along a, 7.8 + 19i along b and 7.9 + 6.3i along c. Depending on the polarisation, it reflects 23% along a, 48% along b and 30% along c, a contrast of 25 points.", "Between 0.5 and 5 eV, a small sphere of it in water absorbs with its most prominent peak at 4.64 eV, where its cross-section for each volume is 135 μm² per μm³ and ε is −2.7 + 1.2i for the polarisation that absorbs most. The sphere's plasmon needs ε₁ near −3.5 and a small ε₂.", "From 0.63 eV to 1.45 eV the crystal is hyperbolic: ε₁ is negative for one polarisation and positive for another, and in both larger in size than ε₂. The loss matters least at 1.20 eV, where ε is 7.2 + 3.4i along a, −13 + 2.3i along b and 7.2 + 1.6i along c. Its lower end is set by the positive ε₁, and just beyond it ε is 4.9 + 5.1i along a. Its upper end is set by the negative ε₁, and just beyond it ε is −2.2 + 2.4i along b.", "Its free electrons move almost only along one direction. Such a metal often opens a gap by a Peierls distortion, which needs a larger cell or less symmetry than the relaxation allows.", "The remaining notes are on the crystal's structure and ground state.", "Another structure of this formula, one built by analogy with a form of KTl, in space group Cmce, lies 42 meV per atom below the crystal."]}, "run_times": {"this_property": ["r²SCAN single point with independent-particle optics (8 atoms, 210 k-points, 76 empty bands): 33 min on 4 vCPUs (AMD EPYC)."]}}